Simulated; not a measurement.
{"material": "amorphous Zr₃₂Si₁₇Te₅₁ oxide", "nominal_atomic_percent": {"O": 66.67, "Si": 5.67, "Te": 17.0, "Zr": 10.67}, "how_its_cells_were_made": "The learned potential PET-MAD-S 1.6 cooled 6 melts of about 100 atoms (starting temperature 3300 to 4000 K) at 73 to 89 K/ps, with its pressure corrected to DFT's, to 45% of their starting temperature, and then to 300 K in a few ps. VASP, in r²SCAN+rVV10 without spin, then relaxed each glass's atoms and volume at 0 K. Springs kept the hot anions from pairing. So fast a quench leaves more disorder than a real glass has, and the composition may really crystallise or unmix.", "cells": 6, "density": {"method": "The volume that VASP's r²SCAN+rVV10 gave after the learned potential's quench.", "known_error": "It was 4% from the measured density (root mean square) in 45 oxide glasses and dense films.", "g_per_cm3": 4.86}, "thermal_conductivity": {"method": "Calculated by the harmonic theory of Allen and Feldman, in r²SCAN+rVV10 without spin, by our plane-wave PAW DFT code. That relaxed each cell's atoms again at its volume, to 0.003 eV/Å, and found its force constants by perturbation theory, at 500 eV and Γ. They were interpolated to 4×4×4 wavevectors, with the long-ranged forces of the Born charges. A mode's diffusivity sums its couplings to the others by the heat flux, and we gave that sum's delta function a Gaussian's standard deviation of 1 to 1.1 meV, which is four spacings of the lower half of the modes. The modes have Bose–Einstein statistics, and the structure is frozen at every temperature. Anharmonicity, the long free paths of sound waves, any electrons' heat and a film's interfaces are left out.", "known_error": "It usually reads low, and it failed its check on films. For about 55 bulk oxide glasses at room temperature, it gave a median 0.8 of the measured value, and 0.65 to 1.1 for eight in ten. About a quarter of those were measured as diffusivities, which we multiplied by our own heat capacities. For 19 oxide and nitride films the median was 0.8 too, but that range was 0.5 to 1.6, and it predicted the changes between one laboratory's films no better than assuming none. In–Zn and In–Ga–Zn oxides read 0.45 to 0.75, and no oxide of Hf or Zr could be checked. Other temperatures are nearly unchecked, and the cold values can be much lower still, as Si₃N₄'s was at 100 K.", "numerical_tests": "In tests on three to fourteen oxide cells each, other k-points, a higher cutoff or HSE06 moved the value at 300 K by under 2%. Twice the atoms moved Al₂O₃'s by 2%, and SiO₂'s by −1 ± 8%. VASP's force constants, with our own sum, agreed within 3% in two cells.", "cautions": ["Some of these results are doubtful; see the notes after them."], "at_300_k_w_per_m_k": 0.593, "its_standard_error_over_the_cells": 0.01, "by_cell_at_300_k_w_per_m_k": {"1": 0.535, "2": 0.608, "3": 0.588, "4": 0.631, "5": 0.598, "6": 0.6}, "thermal_diffusivity_at_300_k_mm2_per_s": 0.288, "by_temperature_w_per_m_k": {"100 K": 0.329, "150 K": 0.434, "200 K": 0.506, "250 K": 0.557, "300 K": 0.593, "400 K": 0.64, "500 K": 0.667, "600 K": 0.684}, "notes_on_the_results": {"cautions": ["In cell 3, some interpolated modes away from Γ are imaginary, and are left out."]}}, "minimum_thermal_conductivity": {"method": "Cahill and Pohl's formula, for comparison, with the speeds of sound from Voigt's averages of VASP's r²SCAN+rVV10 elastic constants. For those a learned potential proposed how the ions follow a strain.", "known_error": "For about 75 oxides and nitrides, the value at 300 K was a median 1.0 times the measured one, and 0.7 to 1.6 for eight in ten. Such cells' Young's moduli average about a fifth under the measured ones, so the speeds are probably a tenth low.", "longitudinal_and_transverse_speeds_km_per_s": [3.85, 2.16], "at_300_k_w_per_m_k": 0.71, "at_high_temperature_w_per_m_k": 0.75}, "thermodynamics": {"method": "Our harmonic sums over the same r²SCAN+rVV10 modes of our DFT code, at constant volume.", "known_error": "They weren't checked against measurements. They leave out anharmonicity, expansion, the glass transition and the configurational entropy.", "heat_capacity_j_per_g_k": {"100 K": 0.189, "150 K": 0.274, "200 K": 0.338, "250 K": 0.387, "300 K": 0.424, "400 K": 0.473, "500 K": 0.502, "600 K": 0.52}, "vibrational_entropy_at_300_k_j_per_k_and_mole_of_atoms": 20.8, "zero_point_energy_mev_per_atom": 70.8}, "vibrations": {"method": "Our sums over the same harmonic r²SCAN+rVV10 modes and Allen–Feldman diffusivities of our DFT code, with the cells pooled. A participation ratio is 1 where all atoms share a mode's energy equally.", "known_error": "They weren't checked against measurements. In four cells of various glasses, VASP's wavenumbers agreed within about 5 cm⁻¹ (root mean square). So small a cell describes the lowest band poorly, and overstates a localised mode's participation ratio.", "columns": ["per cent of the modes", "their mean diffusivity in mm²/s", "per cent of the conductivity at 300 K", "their mean participation ratio at Γ", "per cent of the infrared intensity at Γ, by the Born charges of every cell"], "by_wavenumber_per_cm": {"0 to 100": [11.5, 0.484, 25.9, 0.27, 1.1], "100 to 200": [18.3, 0.323, 26.5, 0.39, 4.9], "200 to 300": [17.2, 0.27, 19.4, 0.39, 12.0], "300 to 400": [13.7, 0.227, 11.6, 0.33, 16.2], "400 to 500": [10.3, 0.201, 6.7, 0.24, 12.2], "500 to 600": [7.8, 0.17, 3.6, 0.18, 12.6], "600 to 700": [6.8, 0.218, 3.2, 0.17, 13.0], "700 to 800": [5.8, 0.182, 1.9, 0.13, 8.5], "800 to 900": [3.6, 0.1, 0.5, 0.07, 5.9], "900 to 1000": [3.4, 0.133, 0.5, 0.08, 8.7], "1000 to 1100": [1.5, 0.145, 0.2, 0.05, 4.6], "1100 to 1200": [0.1, 0.03, 0.0, 0.02, 0.3]}}, "dielectric_response": {"method": "Perturbation theory in r²SCAN+rVV10 by our DFT code, on a shifted 2×2×2 mesh, with the ions' part from the harmonic modes at Γ. One soft mode can dominate that part in a cell, so these are medians over every cell.", "known_error": "These weren't themselves checked against measurements. In 356 oxide cells both constants were a median 2% above those of a method in VASP, whose static constant erred by about 25% against measured oxides. That one was 1.6 to 1.8 times too high for five of nine films with much La or Zr, and only 0.4 to 0.6 of the four highest measured constants, those of Nb₂O₅, SrTa₂O₆, LaLuO₃ and a bismuth borate.", "electronic_dielectric_constant": 4.07, "static_dielectric_constant": 15.8, "mean_born_charges_e": {"O": -2.2, "Si": 3.79, "Te": 4.09, "Zr": 5.18}}, "run_times": ["r²SCAN+rVV10 relaxation, perturbation theory with a field and Allen–Feldman sums in our DFT code, 6 runs (99 to 102 atoms): 638 to 829 s each on 16 vCPUs (AMD EPYC)."]}